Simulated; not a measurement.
{"formula": "ScCo2Ge2", "space_group": "I4/mmm", "property": "magnetic moments under pressure", "method": {"name": "r²SCAN, from cells of slightly less and more volume with the shape and atoms relaxed, at 0 K", "program": "dft", "known_error": "In our tests of r²SCAN on three strongly magnetic metals, the net moment's fall with pressure was within 12% of the measured one in two of them, but three times too small in YFe₂, and in 29 crystals whose d ln m/d ln V was 1 or more, another meta-GGA found no magnetic order in half, and typically differed by a factor of two in the rest."}, "notes": ["The remaining notes are on the crystal's structure and ground state.", "r²SCAN puts the magnetic metals Cr, Fe and Co too low in energy beside many of their compounds, so one that has been made can seem unstable, most of all where that element is among its competing phases."], "caution": "Some of these results are doubtful; see the notes after them.", "structure": {"cell": {"a": 3.824, "c": 9.966}, "sites": [["Sc", "2a", 0, 0, 0], ["Co", "4d", 0, 0.5, 0.25], ["Ge", "4e", 0, 0, 0.3766]], "relaxed_in": "r²SCAN", "starting_structure": "a calculated one from the Open Quantum Materials Database"}, "values": {"log_moment_slope_with_log_volume": null, "hydrostatic_bulk_modulus_GPa": 120}, "ground_state": {"method": "r²SCAN", "program": "dft", "energy_above_hull_meV_per_atom": 16, "magnetic_order": "antiferromagnetic", "kind_of_order_is_decided_in_this_method": false}, "notes_on_the_results": {"notes": ["With 2% less and more volume (steps of 0.02 in ln V), and the shape and atoms relaxed, in the same magnetic order, the pressure changes by +2.50 and −2.29 GPa, which is a bulk modulus of 120 GPa. Each 1% of volume changes a by 0.37% and c by 0.27%.", "The integral of the spin density's size, which is 0.25 μB per atom, changes by −62.39% when squeezed and by +34.87% when stretched. Those make no single slope, as where the spin state changes. The squeezed side alone gives a d ln m/d ln V of 31.20 and the stretched side 17.44, and neither counts as a result.", "The remaining notes are on the crystal's structure and ground state.", "The magnetic order is undecided, since the lowest states are too close to rank with confidence. DFT often gives a metal weak moments that the real one lacks, so this one's may not be real."]}, "run_times": {"this_property": ["r²SCAN relaxation in a fixed cell, 6 runs (10 atoms, 588 k-points, spin-polarised): from 12 s (2 steps) to 48 s (3 steps) on 16 vCPUs, summing to 2.4 min."]}}